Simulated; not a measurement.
{"step": "CCHCHCHCC* → CCCHCHCC* + H*", "face": "Mo(111)", "about": "Part of a network of reactions for the thermal atomic layer deposition of Mo on itself. The slab was cut from the crystal at rev-vdW-DF2's lattice (a = 3.149 Å), and is 9.7 Å thick, with its lowest 50% of atoms held. In rev-vdW-DF2 its surface energy is 8% above that of the lowest face that was tried, (110). In rev-vdW-DF2's tests of this slab with Cl, CO and an adatom, a finer k-mesh than the energies' moved an energy of adsorption by up to 0.03 eV (1.5%), a wider cell (where the site was the same) by 0.010 eV (0.6%), and more held layers by 0.06 eV (3.7%), where the percentages are of those energies' mean size.", "method": "Plane-wave PAW DFT in our DFT code. rev-vdW-DF2 made the structures and vibrations, from starts that learned potentials proposed, and r²SCAN+rVV10, optB88-vdW and RPBE are single points on those structures. optB88-vdW is close kin to rev-vdW-DF2, so their agreement shows little, and RPBE has no dispersion, so it binds large fragments too weakly. A star marks what is adsorbed. Each fragment is alone in its cell on a clean face, where a film that grows is crowded and rough. Energies are electronic, with no zero-point energy unless they say so. The slab is Mo84, with its lowest 42 atoms held, in a cell of 1.20 nm² by 25 Å, with a dipole correction. Its k-mesh is 2×2 shifted for structures and 3×3 shifted for energies, which are extrapolated from a Gaussian smearing of 0.2 eV. Each energy had a search for lower electronic states. rev-vdW-DF2's also tested for a magnet, and the other methods have spin only where it found one. Wavenumbers are with the slab held still, so by the reduced mass the stretch of a bond to one of its atoms is too low, by up to about half where that atom is much the lighter. Reactants and products are each at their lowest found, and apart, from runs that aren't among those timed here. Atoms count as bonded within 1.22 times the sum of their covalent radii plus 0.1 Å, and hollows of different stacking aren't told apart.", "search": "The learned potential PET-MAD began 18 scans and 40 guesses with the bonds half made, and refined the lowest, which it also tried at 24 other places. Another learned potential climbed from 32 copies of the lowest tops. DFT tried 1 of the lowest paths, and a lower one may exist. Moves between sites and conformers are taken to be faster than the step. One calculator jumped between all these structures, which is the likely cause of any warning on its trajectory's energy.", "known_errors": ["Against 15 barriers of small molecules on Ru, Rh, Ir and NiAl, derived from measurements (three are those of functionals that match molecular beams, one of them RPBE), the mean absolute error was 0.41 eV (46% of the mean size) in rev-vdW-DF2, 0.50 (55%) in r²SCAN+rVV10, 0.35 (39%) in optB88-vdW and 0.16 (18%) in RPBE. On average rev-vdW-DF2 put the 7 from the gas 0.56 eV (77%) too low, the 5 splittings on the surface 0.29 eV (31%) too low and the 3 recombinations 0.28 eV (22%) too high. In rev-vdW-DF2, 29 differences between them of over 0.2 eV (0.87 on average) were 58% off, and 86% had the right sign. So rev-vdW-DF2 missed our pass mark (0.2 eV and 25%, with differences under 50% off and 85% right in sign). RPBE met it. Trends between faces are barely tested. No measured case had a halogen, a precursor or a large ligand, or was on Mo or a silicide.", "A random 162 steps were searched again on PET-MAD alone, about three times as hard and from another seed. In rev-vdW-DF2 its top was over 0.1 eV lower (about 14% of a typical barrier) in 24, and that much higher in 11. Only 10 of the lower ones were converged saddles that lead to the products, and those were at most 0.5 eV lower.", "As a test of the program alone, VASP made r²SCAN+rVV10 single points on the same structures for 1099 steps of smaller fragments without spin. Its barriers differed from our DFT code's by a mean 0.004 eV (0.6% of their mean size), and by at most 0.03."], "outcome": "The top is a saddle that was converged on DFT's forces, with a negative curvature along its mode. DFT relaxations from its two sides gave the structures before and after it. Those could stop at 0.05 eV/Å, so either may be a shelf and no true minimum.", "top_above_the_reactants_eV": {"rev-vdW-DF2": 0.62, "r²SCAN+rVV10": 0.61, "optB88-vdW": 0.76, "RPBE": 0.77, "range": "0.16 eV, 23% of their mean size (0.15 eV without RPBE)"}, "reaction_energy_eV": {"rev-vdW-DF2": -0.49, "r²SCAN+rVV10": -0.6, "optB88-vdW": -0.4, "RPBE": -0.39, "range": "0.21 eV, 45% of their mean size (0.20 eV without RPBE)", "signs": "agree"}, "rates": {"about": "By transition-state theory, at kT/h over the highest in free energy of the top and the two sides, with no tunnelling, diffusion or count of equivalent paths. Where two fragments meet, a constant is per site, and is to be multiplied by both coverages. The adsorbate's atoms vibrate harmonically on a rigid slab, with imaginary modes and those under 50 cm⁻¹ raised to that, which understates the entropy of what is loosely bound.", "°C": [200, 300, 400], "forward": {"rev-vdW-DF2_zero_point_change_to_the_top_eV": -0.21, "rev-vdW-DF2_prefactor_over_the_top_at_300_°C_per_s": "1.1e+13", "log10_rate_constant_per_s": {"rev-vdW-DF2": [8.5, 9.4, 10.0], "r²SCAN+rVV10": [8.7, 9.5, 10.1], "optB88-vdW": [7.1, 8.2, 9.0], "RPBE": [7.0, 8.1, 8.9], "range": [1.7, 1.4, 1.2], "range_without_RPBE": [1.6, 1.3, 1.1]}}, "backward": {"rev-vdW-DF2_zero_point_change_to_the_top_eV": -0.01, "rev-vdW-DF2_prefactor_over_the_top_at_300_°C_per_s": "6.3e+12", "log10_rate_constant_per_s": {"rev-vdW-DF2": [0.9, 3.0, 4.5], "r²SCAN+rVV10": [0.0, 2.3, 3.8], "optB88-vdW": [0.5, 2.7, 4.2], "RPBE": [0.6, 2.7, 4.2], "range": [0.9, 0.7, 0.7], "range_without_RPBE": [0.9, 0.7, 0.7]}}}, "in_rev-vdW-DF2": {"apart": {"CCHCHCHCC*": "C to 4 Mo (×3); C to 1 Mo (×3)", "CCCHCHCC*": "C to 4 Mo (×4); C to 1 Mo (×2)", "H*": "H to 2 Mo"}, "along_the_path": {"before": {"eV_against_the_top_on_the_structures_mesh": -0.03, "parting_C7–H8_Å": 1.25, "bonded": "C to 4 Mo (×4); C to 1 Mo (×2); H to 2 Mo"}, "top": {"eV_against_the_top_on_the_structures_mesh": 0.0, "parting_C7–H8_Å": 1.44, "bonded": "C to 4 Mo (×4); C to 1 Mo (×2); H to 2 Mo"}, "after": {"eV_against_the_top_on_the_structures_mesh": -1.0, "parting_C7–H8_Å": 2.92, "bonded": "C to 4 Mo (×4); C to 1 Mo (×2); H to 3 Mo"}}, "at_the_top": {"bonds_to_the_slab_Å": {"C1–Mo(s)": [2.2, 2.22, 2.23, 2.23], "C2–Mo(s)": [2.28, 2.33, 2.47, 2.49], "C3–Mo(s)": [2.29], "C5–Mo(s)": [2.27], "C7–Mo(s)": [2.41, 2.41, 2.51, 2.55], "H8–Mo(s)": [1.91, 1.95], "C9–Mo(s)": [2.2, 2.24, 2.26, 2.26]}, "own_bonds_Å": {"C1–C2": 1.46, "C2–C3": 1.45, "C3–H4": 1.09, "C3–C5": 1.44, "C5–H6": 1.09, "C5–C7": 1.46, "C7–C9": 1.44}, "bader_charge_e": -2.97, "bader_charges_e": {"C1": -0.9, "C2": -0.51, "C3": -0.14, "H4": 0.05, "C5": -0.14, "H6": 0.06, "C7": -0.37, "H8": -0.15, "C9": -0.85}, "work_function_eV": {"clean": 4.27, "with_it": 4.18}, "d_band_centre_of_the_bonded_atoms_when_clean_eV": -0.17, "largest_move_of_a_slab_atom_Å": 0.17, "wavenumbers_cm-1": "683i 232 251 309 327 334 354 380 405 421 489 501 540 694 734 787 842 947 1039 1065 1148 1191 1302 1309 1409 3042 3070", "structure_Å": "C1 0.00 0.00 0.53; C2 1.08 -0.94 0.80; C3 2.07 -0.91 1.87; H4 1.98 -0.17 2.67; C5 3.20 -1.80 1.90; H6 3.94 -1.70 2.70; C7 3.35 -2.86 0.91; H8 2.01 -3.39 1.02; C9 4.39 -3.80 0.58; Mo(s) 0.86 -0.09 -1.53; Mo(s) -1.80 0.38 -0.66; Mo(s) -0.85 -1.99 0.06; Mo(s) 0.03 2.18 0.07; Mo(s) 1.58 -2.58 -0.70; Mo(s) 3.38 -0.50 0.04; Mo(s) 4.17 -2.96 -1.51; Mo(s) 2.52 -4.95 0.04; Mo(s) 5.02 -5.52 -0.64; Mo(s) 6.54 -3.46 0.07"}}, "run_times": ["a search for a fragment's poses with the learned potential PET-MAD (93 atoms): 492 s on 16 vCPUs (AMD EPYC).", "a search for a step's saddles with the learned potential PET-MAD (93 atoms): 833 s on 16 vCPUs (AMD EPYC).", "rev-vdW-DF2 search for a saddle and its ends in our DFT code, with the learned potential PET-MAD choosing the steps (93 atoms): 505 s on 16 vCPUs (AMD EPYC).", "rev-vdW-DF2 relaxation of a slab in our DFT code (84 atoms): 71 s on 16 vCPUs (Intel Xeon).", "rev-vdW-DF2 single point on a slab in our DFT code, with a search for lower electronic states, 3 runs (84 to 93 atoms): 55 to 929 s each on 16 vCPUs (AMD EPYC, Intel Xeon).", "r²SCAN+rVV10 single point on a slab in our DFT code, with a search for lower electronic states, 2 runs (84 to 93 atoms): 183 to 718 s each on 16 vCPUs (AMD EPYC, Intel Xeon).", "optB88-vdW single point on a slab in our DFT code, with a search for lower electronic states, 2 runs (84 to 93 atoms): 81 to 174 s each on 16 vCPUs (AMD EPYC, Intel Xeon).", "RPBE single point on a slab in our DFT code, with a search for lower electronic states, 2 runs (84 to 93 atoms): 168 to 350 s each on 16 vCPUs (Intel Xeon).", "searches for saddles and their ends with a learned potential, and not DFT (93 atoms): 23 s on one shared H100.", "rev-vdW-DF2 force constants of an adsorbate by finite differences in our DFT code, 2 runs (93 atoms): 1,112 to 1,140 s each on 16 vCPUs (AMD EPYC, Intel Xeon)."]}